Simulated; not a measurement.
{"formula": "Na2Rh2GeS6", "space_group": "C2/m", "property": "refractive index and optical absorption", "method": {"name": "r²SCAN by independent particles, moved to HSE06's gap, without excitons, local fields, phonons or spin–orbit coupling", "program": "dft", "known_error": "In our tests on 54 crystals with direct gaps over 1.2 eV, it missed the refractive index measured below the gap by 3% on average, while Abbe numbers were about a quarter too high, and absorption near the edge was often only half the measured."}, "notes": ["If this gap lies between the filled and the empty d levels of Rh, excitations within that shell can absorb light far below it.", "The onsets share the error of HSE06's gap. In our tests on 13 compounds of Ru, Rh or Os without moments, to which it gave under 2.3 eV, HSE06's gap was always wider than the measured one, by 0.35 eV on average.", "Coordinates of k are in the reciprocal axes of the conventional cell.", "The remaining notes are on the crystal's structure and ground state.", "The gap in r²SCAN is typically 20 to 30% too narrow, by our tests."], "values": {"refractive_index_at_long_wavelengths": 2.82, "electronic_permittivity": 7.95, "refractive_index_at_589_nm": 3.16, "refractive_index_at_589_nm_by_polarisation": {"perpendicular to the ab plane": 2.67, "along b": 3.35, "along a": 3.4}, "birefringence_at_long_wavelengths": 0.517, "birefringence_at_589_nm": 0.73, "abbe_number": 5.5, "onset_of_direct_absorption_at_1_per_μm_eV": 2.77, "onset_above_band_gap_eV": 0.14, "onset_of_direct_absorption_at_10_per_μm_eV": 2.86, "direct_absorption_at_589_nm_per_μm": 0, "efficiency_of_an_ideal_solar_cell_0.5_μm_thick_by_direct_absorption_percent": 7.0}, "structure": {"cell": {"a": 6.101, "b": 10.642, "c": 6.874, "beta": 107.31}, "sites": [["Na", "4g", 0, 0.1659, 0], ["Rh", "4h", 0, 0.3326, 0.5], ["Ge", "2c", 0, 0, 0.5], ["S", "4i", 0.2722, 0, 0.3091], ["S", "8j", 0.233, 0.1702, 0.6912]], "relaxed_in": "r²SCAN", "starting_structure": "a calculated one from the Alexandria database"}, "ground_state": {"method": "r²SCAN", "program": "dft", "energy_above_hull_meV_per_atom": 0, "magnetic_order": "none"}, "notes_on_the_results": {"notes": ["Every transition is moved up by 0.72 eV, which makes the least direct gap 2.77 eV, as in HSE06. The band gap in HSE06 is 2.63 eV, and without phonons nothing is absorbed between the two.", "The transition across r²SCAN's least direct gap, at a point near k = (0.18, 0.47, 0.12), is weak: its Kane energy 2|p|²/m is 0.39 eV, as a mean over polarisations. The first transition at that point whose mean Kane energy is 1 eV or more lies 0.81 eV higher. But absorption is strong just above that gap, so the transition across the least direct gap doesn't describe the edge.", "The polarisations' onsets lie close together: their spread, from where one reaches 1 per μm to where all do, is 0.04 eV.", "Up to 10 eV, the mean ε₂, smoothed by 0.1 eV, has peaks of 18 at 3.9 eV, 7.0 at 6.0 eV and 7.1 at 7.6 eV.", "Sunlight (AM1.5G) offers 4.7 mA/cm² above the band gap of 2.63 eV, of which a film 500 nm thick on a mirror, with no reflection at its front, absorbs 3.3 by direct transitions. With only the radiative loss of a perfect absorber with that gap, a film's efficiency would be 7.0%."]}, "run_times": {"this_property": ["HSE06 single point with band energies (11 atoms, 45 k-points, bands at 12 k-points): 14 s on 16 vCPUs (AMD EPYC).", "r²SCAN single point with independent-particle optics (11 atoms, 100 k-points, 103 bands, k·p interpolation between the k-points): 56 s on 4 vCPUs (Intel Xeon).", "r²SCAN single point with independent-particle optics (11 atoms, 100 k-points, 1 k-point for the optics, 28 empty bands): 19 s on 4 vCPUs (Intel Xeon).", "Together these used 8.7 vCPU-minutes."]}}